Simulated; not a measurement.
{"formula": "Zn3Fe3(AsO4)4", "space_group": "P2_1/c", "property": "relaxed structure and formation energy", "method": {"name": "r²SCAN+U (U = 2.5 eV on Fe)", "program": "dft", "known_error": "On oxides and halides with a U in our tests, it missed measured formation enthalpies by 0.03 eV per atom and volumes by 1% on average. Its competing phases and elements may have used any of our builds. Put on one zero, their energies agreed within 0.13 meV per atom in nine of ten, but about one magnetic run in fifty ended in another state."}, "notes": ["DFT took every step of the relaxation. No distortion of lower symmetry was looked for, except any that an order of spins or orbitals brings, so the crystal may be unstable against one.", "The hull is built from a list of measured and predicted phases of these elements, in the same method. Most of those were relaxed by a learned potential and then loosely by DFT, which in a few left the potential's cell as it was.", "The energies of the metals with a U, and of O₂, F₂ and Cl₂, each have a shift that is fitted to measured formation enthalpies.", "A label such as Zn1 counts that element's sites, in the structure's order.", "The formation energy is relative to hcp Zn, Fe's fitted energy, black As (not its usual form) and O₂'s fitted energy.", "In our tests on oxides, the gap in r²SCAN with a U missed measured ones by 0.5 eV on average, and was about as often too wide as too narrow.", "r²SCAN+U can choose the wrong magnetic order, or give one to a crystal that really has none."], "caution": "Some of these results are doubtful; see the notes after them.", "values": {"formation_energy_eV_per_atom": -1.546, "energy_above_hull_meV_per_atom": 48, "band_gap_eV": 1.69, "gap_is_direct": false, "least_direct_gap_eV": 1.74, "density_g_per_cm3": 4.68, "volume_Å3_per_atom": 12.56, "magnetic_order": "antiferromagnetic", "kind_of_order_is_decided_in_this_method": false, "net_moment_μB_per_formula_unit": 0.0, "dimensions_of_bonding": 3, "is_polar": false, "nearest_neighbours_Å": {"As–O": 1.66, "Zn–O": 1.88, "Fe–O": 2.01}, "neighbours": {"Zn1": "6 O (2 at 2.03, 2 at 2.08 and 2 at 2.17 Å) [ZnO₆ octahedron, angles 85 to 95°]", "Zn2": "4 O (1 at 1.88, 2 at 2.00 and 1 at 2.09 Å) [ZnO₄, with angles of 83 to 124°; 1 more O at 2.73 Å]", "Fe1": "4 O (2 at 2.01 and 2 at 2.05 Å) [FeO₄ square, angles 84 to 96°]", "Fe2": "6 O at 2.01 to 2.45 Å", "As1 and As2": "4 O at 1.66 to 1.75 Å [AsO₄ tetrahedron, angles 99 to 118°]", "O1, O3, O4 and O5": "1 As at 1.68 to 1.73 Å, 1 Fe at 2.01 to 2.14 Å and 1 Zn at 2.00 to 2.17 Å", "O2 and O6": "1 As at 1.66 Å and 1 Zn at 1.88 to 2.03 Å (As–O–Zn 135 to 137°)", "O7": "1 As at 1.75 Å, 2 Fe at 2.05 and 2.23 Å and 1 Zn at 2.09 Å", "O8": "1 As at 1.69 Å and 2 Fe at 2.01 and 2.45 Å"}, "shortest_distances_of_other_pairs_Å": {"Zn–Fe": 3.02, "Fe–Fe": 3.51}, "lowest_mixture_of_other_formulas": [{"formula": "Zn3(AsO4)2", "space_group": "P2_1/c", "share_of_atoms": 0.4, "formation_energy_eV_per_atom": -1.62, "structure_is_from": "the Materials Project"}, {"formula": "Fe7(AsO4)6", "space_group": "P-1", "share_of_atoms": 0.285, "formation_energy_eV_per_atom": -1.559, "structure_is_from": "the Materials Project"}, {"formula": "ZnAs2O4", "space_group": "P2_1/c", "share_of_atoms": 0.162, "formation_energy_eV_per_atom": -1.488, "structure_is_from": "the Materials Project"}, {"formula": "Fe2O3", "space_group": "R-3c", "share_of_atoms": 0.154, "formation_energy_eV_per_atom": -1.703, "structure_is_from": "the Materials Project"}], "energy_above_that_mixture_meV_per_atom": 48}, "structure": {"cell": {"a": 8.365, "b": 5.245, "c": 15.768, "beta": 109.29}, "sites": [["Zn", "2a", 0, 0, 0], ["Zn", "4e", 0.288, 0.0864, 0.277], ["Fe", "2d", 0.5, 0, 0.5], ["Fe", "4e", 0.2135, 0.5368, 0.377], ["As", "4e", 0.0351, -0.0003, 0.6454], ["As", "4e", 0.4164, 0.523, 0.606], ["O", "4e", 0.0022, 0.6839, 0.6234], ["O", "4e", 0.0869, 0.1776, 0.5717], ["O", "4e", 0.1523, 0.5982, 0.8412], ["O", "4e", 0.1874, 0.0662, 0.7461], ["O", "4e", 0.2501, 0.5906, 0.5139], ["O", "4e", 0.3874, 0.5861, 0.7028], ["O", "4e", 0.4261, 0.2378, 0.898], ["O", "4e", 0.5154, 0.2469, 0.5997]], "relaxed_in": "r²SCAN+U (U = 2.5 eV on Fe)", "before_relaxation": {"source": "a calculated one from the Materials Project", "space_group": "P2_1/c", "cell": {"a": 8.626, "b": 5.285, "c": 16.199, "beta": 110.75}, "sites": [["Zn", "2a", 0, 0, 0], ["Zn", "4e", 0.308, 0.0602, 0.2848], ["Fe", "2d", 0.5, 0, 0.5], ["Fe", "4e", 0.1992, 0.5042, 0.3754], ["As", "4e", 0.031, 0.0214, 0.6481], ["As", "4e", 0.415, 0.5047, 0.6057], ["O", "4e", 0.0097, 0.7007, 0.6277], ["O", "4e", 0.0814, 0.1893, 0.5726], ["O", "4e", 0.1614, 0.6154, 0.846], ["O", "4e", 0.1821, 0.0989, 0.749], ["O", "4e", 0.2481, 0.5702, 0.5116], ["O", "4e", 0.3926, 0.591, 0.7012], ["O", "4e", 0.4283, 0.2143, 0.9023], ["O", "4e", 0.4997, 0.2104, 0.6047]]}}, "notes_on_the_results": {"notes": ["Through its 6 O, Zn1 shares edges with 2 Fe, and corners with 6 As. Through its 4 O, Zn2 shares an edge with 1 Fe, and corners with 2 Fe and 4 As. Through its 4 O, Fe1 shares corners with 2 Zn, 4 Fe (Fe–O–Fe 103 to 125°) and 4 As. Through its 6 O, Fe2 shares edges with 2 Zn and 1 As, and corners with 1 Zn, 2 Fe (Fe–O–Fe 103 to 125°) and 4 As. Through its 4 O, As1 shares corners with 4 Zn and 3 Fe. Through its 4 O, As2 shares an edge with 1 Fe, and corners with 3 Zn and 3 Fe.", "Started from a learned potential's guess instead, DFT ends with 4 of the 52 atoms over 0.15 Å from the places that are given, by up to 0.15 Å for O, in a cell that is strained by up to 2%. That is 124 meV lower for all 52 atoms together, though on another k-mesh.", "No other structure of this formula was found to lie lower.", "The magnetic order is undecided, since the lowest states are too close to rank with confidence.", "Occupations of the d shells' natural orbitals, out of 1 for each spin, with U = 2.5 eV on Fe: Fe1, majority 1.00 × 3, 0.99, 0.98 and minority 0.95, 0.15, 0.05, 0.03, 0.02; Fe2, majority 1.00 × 3, 0.99 × 2 and minority 0.99, 0.10, 0.08, 0.04 × 2.", "The electrons with a U may settle in several states, and this is the lowest that a search found in this cell.", "The band gap is indirect, from the zone-boundary point k = (0, 0.5, 0) to Γ. The least direct gap lies at Γ. Here k is in the reciprocal axes of the conventional cell."]}, "run_times": {"relaxation_and_ground_state": ["The learned potential PET-OMat, first guess at the structure, which DFT may not use (52 atoms): 16 s on 4 vCPUs (AMD EPYC).", "r²SCAN+U single point, 61 runs (spin-polarised): from 13 s (52 atoms, 8 k-points, light settings) to 4.4 min (104 atoms, 36 k-points) on 16 vCPUs, summing to 53 min.", "r²SCAN+U single point, 2 runs (52 atoms, 12 k-points, light settings): 22 to 23 s each on 4 vCPUs (AMD EPYC).", "r²SCAN+U search for the lowest filling of the orbitals, 4 runs (spin-polarised, light settings): from 4.3 min to 5.4 min (both of those: 52 atoms, 6 k-points) on 16 vCPUs (AMD EPYC), summing to 19 min.", "r²SCAN+U relaxation, 3 runs (52 atoms, spin-polarised): from 49 s (18 k-points, 3 steps) to 64 s (18 k-points, 7 steps) on 16 vCPUs (AMD EPYC), summing to 2.7 min.", "r²SCAN+U single point (52 atoms, 18 k-points, spin-polarised): 4.3 min on 16 vCPUs (AMD EPYC).", "r²SCAN+U single point with band energies, 2 runs (52 atoms, 72 k-points, spin-polarised): 1.7 min (bands at 14 k-points) and 2.5 min (bands at 62 k-points) on 16 vCPUs (AMD EPYC).", "Together these used 22 vCPU-hours."]}}